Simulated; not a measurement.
{"series": "A free film of a compound in the phase polar orthorhombic (Pca2₁) with (101) faces, 8 layers of cations thick, at its crystal's own lattice, with 1 × (F⁻ added on the polarisation's positive face and O replaced by F on its negative one) in the cell", "what_changes": "the compound", "about": "These values are gathered from the members' own records, and the series may have further members that aren't given here. A pair of members is compared in the methods that have both. The methods disagree on it if two put it in opposite orders, each by more than any stated margin, and it's otherwise too close to tell if one is within that margin. Signs are counted likewise. A percentage is null where the mean size is within the margin. Agreement between methods doesn't show that they're right.", "quantities": [{"quantity": "the mean surface energy of its two faces, against free HF and H2O at 0 K, in J/m²", "methods_and_checks": ["Single points, in VASP unless another code is named, on r²SCAN+rVV10 structures that the learned potential PET-MAD searched, at 0 K with static nuclei. One-shot HSE06 is HSE06's energy and levels on r²SCAN+rVV10's orbitals, without self-consistency. It hasn't been checked against measurements. A search with twice the effort, from another seed, found a lower form, by over 0.02 J/m², in 3 of 34 films with an ending or moved ions that keep their phase. The largest gain was 0.09 J/m², or 8% of their mean surface energy. The records give the forms so found, but a film with no such start may have missed as much."], "members": [{"member": "HfO2", "note": "The bare film that its change counts from is only metastable, 0.27 J/m² over one that has left the phase, in r²SCAN+rVV10.", "r²SCAN+rVV10": 1.375, "r²SCAN": 1.131, "PBEsol": 1.069, "LDA": 1.272, "one-shot HSE06": 1.029, "HSE06": 1.024}, {"member": "ZrO2", "note": "The bare film that its change counts from is only metastable, 0.24 J/m² over one that has left the phase, in r²SCAN+rVV10.", "r²SCAN+rVV10": 1.215, "r²SCAN": 0.992, "PBEsol": 0.952, "LDA": 1.153, "one-shot HSE06": 0.925, "HSE06": 0.923}, {"member": "Hf0.5Zr0.5O2", "note": "The bare film that its change counts from is only metastable, 0.21 J/m² over one that has left the phase, in r²SCAN+rVV10.", "r²SCAN+rVV10": 1.274, "r²SCAN": 1.041, "PBEsol": 0.998, "LDA": 1.203, "one-shot HSE06": 0.967, "HSE06": 0.964}], "agreement": {"margin": 0.02, "all methods": {"on_each_member's_sign": {"agree": 3, "disagree": 0}, "on_each_pair's_order": {"agree": 3, "disagree": 0}}, "r²SCAN against r²SCAN+rVV10": {"on_each_member's_sign": {"agree": 3, "disagree": 0}, "on_each_pair's_order": {"agree": 3, "disagree": 0}, "mean_difference": -0.233, "mean_absolute_difference_as_percent_of_the_mean_size": 18.1, "mean_absolute_difference_in_changes_between_members_as_percent_of_their_mean_size": 13.1}, "PBEsol against r²SCAN+rVV10": {"on_each_member's_sign": {"agree": 3, "disagree": 0}, "on_each_pair's_order": {"agree": 3, "disagree": 0}, "mean_difference": -0.282, "mean_absolute_difference_as_percent_of_the_mean_size": 21.9, "mean_absolute_difference_in_changes_between_members_as_percent_of_their_mean_size": 26.9}, "LDA against r²SCAN+rVV10": {"on_each_member's_sign": {"agree": 3, "disagree": 0}, "on_each_pair's_order": {"agree": 3, "disagree": 0}, "mean_difference": -0.0787, "mean_absolute_difference_as_percent_of_the_mean_size": 6.1, "mean_absolute_difference_in_changes_between_members_as_percent_of_their_mean_size": 25.6}, "one-shot HSE06 against r²SCAN+rVV10": {"on_each_member's_sign": {"agree": 3, "disagree": 0}, "on_each_pair's_order": {"agree": 3, "disagree": 0}, "mean_difference": -0.314, "mean_absolute_difference_as_percent_of_the_mean_size": 24.4, "mean_absolute_difference_in_changes_between_members_as_percent_of_their_mean_size": 35.0}, "HSE06 against r²SCAN+rVV10": {"on_each_member's_sign": {"agree": 3, "disagree": 0}, "on_each_pair's_order": {"agree": 3, "disagree": 0}, "mean_difference": -0.318, "mean_absolute_difference_as_percent_of_the_mean_size": 24.7, "mean_absolute_difference_in_changes_between_members_as_percent_of_their_mean_size": 36.9}}}, {"quantity": "the film's energy over the compound's usual crystal, against free HF and H2O at 0 K, in meV per cation", "methods_and_checks": ["Single points, in VASP unless another code is named, on r²SCAN+rVV10 structures that the learned potential PET-MAD searched, at 0 K with static nuclei. One-shot HSE06 is HSE06's energy and levels on r²SCAN+rVV10's orbitals, without self-consistency. It hasn't been checked against measurements. A search with twice the effort, from another seed, found a lower form, by over 0.02 J/m², in 3 of 34 films with an ending or moved ions that keep their phase. The largest gain was 0.09 J/m², or 8% of their mean surface energy. The records give the forms so found, but a film with no such start may have missed as much."], "members": [{"member": "HfO2", "note": "The bare film that its change counts from is only metastable, 0.27 J/m² over one that has left the phase, in r²SCAN+rVV10.", "r²SCAN+rVV10": 435.3, "r²SCAN": 382.7, "PBEsol": 363.4, "LDA": 409.8, "one-shot HSE06": 364.1, "HSE06": 363.4}, {"member": "ZrO2", "note": "The bare film that its change counts from is only metastable, 0.24 J/m² over one that has left the phase, in r²SCAN+rVV10.", "r²SCAN+rVV10": 386.3, "r²SCAN": 336.9, "PBEsol": 327.8, "LDA": 373.6, "one-shot HSE06": 330.1, "HSE06": 329.8}, {"member": "Hf0.5Zr0.5O2", "note": "The bare film that its change counts from is only metastable, 0.21 J/m² over one that has left the phase, in r²SCAN+rVV10.", "r²SCAN+rVV10": 404.5, "r²SCAN": 353.5, "PBEsol": 341.8, "LDA": 388.8, "one-shot HSE06": 343.8, "HSE06": 343.2}], "agreement": {"margin": 3.0, "all methods": {"on_each_member's_sign": {"agree": 3, "disagree": 0}, "on_each_pair's_order": {"agree": 3, "disagree": 0}}, "r²SCAN against r²SCAN+rVV10": {"on_each_member's_sign": {"agree": 3, "disagree": 0}, "on_each_pair's_order": {"agree": 3, "disagree": 0}, "mean_difference": -51.0, "mean_absolute_difference_as_percent_of_the_mean_size": 12.5, "mean_absolute_difference_in_changes_between_members_as_percent_of_their_mean_size": 6.5}, "PBEsol against r²SCAN+rVV10": {"on_each_member's_sign": {"agree": 3, "disagree": 0}, "on_each_pair's_order": {"agree": 3, "disagree": 0}, "mean_difference": -64.4, "mean_absolute_difference_as_percent_of_the_mean_size": 15.7, "mean_absolute_difference_in_changes_between_members_as_percent_of_their_mean_size": 27.3}, "LDA against r²SCAN+rVV10": {"on_each_member's_sign": {"agree": 3, "disagree": 0}, "on_each_pair's_order": {"agree": 3, "disagree": 0}, "mean_difference": -18.0, "mean_absolute_difference_as_percent_of_the_mean_size": 4.4, "mean_absolute_difference_in_changes_between_members_as_percent_of_their_mean_size": 26.1}, "one-shot HSE06 against r²SCAN+rVV10": {"on_each_member's_sign": {"agree": 3, "disagree": 0}, "on_each_pair's_order": {"agree": 3, "disagree": 0}, "mean_difference": -62.7, "mean_absolute_difference_as_percent_of_the_mean_size": 15.3, "mean_absolute_difference_in_changes_between_members_as_percent_of_their_mean_size": 30.6}, "HSE06 against r²SCAN+rVV10": {"on_each_member's_sign": {"agree": 3, "disagree": 0}, "on_each_pair's_order": {"agree": 3, "disagree": 0}, "mean_difference": -63.2, "mean_absolute_difference_as_percent_of_the_mean_size": 15.5, "mean_absolute_difference_in_changes_between_members_as_percent_of_their_mean_size": 31.4}}}, {"quantity": "the film's gap, in eV", "methods_and_checks": ["Single points, in VASP unless another code is named, on r²SCAN+rVV10 structures that the learned potential PET-MAD searched, at 0 K with static nuclei. One-shot HSE06 is HSE06's energy and levels on r²SCAN+rVV10's orbitals, without self-consistency. The crystals' ionisation energies in HSE06, one-shot or self-consistent, against 9 from photoemission on oxides and GaN: 7% off on average (our mark is 10%), and 3 are too large in size; the changes between them are 71% off (mark 50%), and 24 of 27 go the right way. This missed our marks. A search with twice the effort, from another seed, found a lower form, by over 0.02 J/m², in 3 of 34 films with an ending or moved ions that keep their phase. The largest gain was 0.09 J/m², or 8% of their mean surface energy. The records give the forms so found, but a film with no such start may have missed as much. One-shot gaps are wider than self-consistent ones by 10% in TiO2, 32% in CeO2, and within 5% of them in our other compounds that had both."], "members": [{"member": "HfO2", "note": "The bare film that its change counts from is only metastable, 0.27 J/m² over one that has left the phase, in r²SCAN+rVV10.", "r²SCAN+rVV10": 4.39, "one-shot HSE06": 5.47, "HSE06": 5.35}, {"member": "ZrO2", "note": "The bare film that its change counts from is only metastable, 0.24 J/m² over one that has left the phase, in r²SCAN+rVV10.", "r²SCAN+rVV10": 4.15, "one-shot HSE06": 5.34, "HSE06": 5.28}, {"member": "Hf0.5Zr0.5O2", "note": "The bare film that its change counts from is only metastable, 0.21 J/m² over one that has left the phase, in r²SCAN+rVV10.", "r²SCAN+rVV10": 4.17, "one-shot HSE06": 5.35, "HSE06": 5.19}], "agreement": {"margin": 0.05, "all methods": {"on_each_member's_sign": {"agree": 3, "disagree": 0}, "on_each_pair's_order": {"agree": 2, "disagree": 0, "too_close_to_tell": 1}}, "one-shot HSE06 against r²SCAN+rVV10": {"on_each_member's_sign": {"agree": 3, "disagree": 0}, "on_each_pair's_order": {"agree": 2, "disagree": 0, "too_close_to_tell": 1}, "mean_difference": 1.15, "mean_absolute_difference_as_percent_of_the_mean_size": 27.1, "mean_absolute_difference_in_changes_between_members_as_percent_of_their_mean_size": 45.8}, "HSE06 against r²SCAN+rVV10": {"on_each_member's_sign": {"agree": 3, "disagree": 0}, "on_each_pair's_order": {"agree": 2, "disagree": 0, "too_close_to_tell": 1}, "mean_difference": 1.04, "mean_absolute_difference_as_percent_of_the_mean_size": 24.5, "mean_absolute_difference_in_changes_between_members_as_percent_of_their_mean_size": 70.8}}}, {"quantity": "the crystal's ionisation energy through the film's faces, as their mean, in eV", "methods_and_checks": ["Single points, in VASP unless another code is named, on r²SCAN+rVV10 structures that the learned potential PET-MAD searched, at 0 K with static nuclei. One-shot HSE06 is HSE06's energy and levels on r²SCAN+rVV10's orbitals, without self-consistency. The crystals' ionisation energies in HSE06, one-shot or self-consistent, against 9 from photoemission on oxides and GaN: 7% off on average (our mark is 10%), and 3 are too large in size; the changes between them are 71% off (mark 50%), and 24 of 27 go the right way. This missed our marks. A search with twice the effort, from another seed, found a lower form, by over 0.02 J/m², in 3 of 34 films with an ending or moved ions that keep their phase. The largest gain was 0.09 J/m², or 8% of their mean surface energy. The records give the forms so found, but a film with no such start may have missed as much. One-shot gaps are wider than self-consistent ones by 10% in TiO2, 32% in CeO2, and within 5% of them in our other compounds that had both."], "members": [{"member": "HfO2", "note": "The bare film that its change counts from is only metastable, 0.27 J/m² over one that has left the phase, in r²SCAN+rVV10.", "r²SCAN+rVV10": 7.38, "one-shot HSE06": 8.14, "HSE06": 8.12}, {"member": "ZrO2", "note": "The bare film that its change counts from is only metastable, 0.24 J/m² over one that has left the phase, in r²SCAN+rVV10.", "r²SCAN+rVV10": 7.23, "one-shot HSE06": 7.97, "HSE06": 7.94}, {"member": "Hf0.5Zr0.5O2", "note": "The bare film that its change counts from is only metastable, 0.21 J/m² over one that has left the phase, in r²SCAN+rVV10.", "r²SCAN+rVV10": 7.28, "one-shot HSE06": 8.03, "HSE06": 8.0}], "agreement": {"margin": 0.05, "all methods": {"on_each_member's_sign": {"agree": 3, "disagree": 0}, "on_each_pair's_order": {"agree": 2, "disagree": 0, "too_close_to_tell": 1}}, "one-shot HSE06 against r²SCAN+rVV10": {"on_each_member's_sign": {"agree": 3, "disagree": 0}, "on_each_pair's_order": {"agree": 2, "disagree": 0, "too_close_to_tell": 1}, "mean_difference": 0.75, "mean_absolute_difference_as_percent_of_the_mean_size": 10.3, "mean_absolute_difference_in_changes_between_members_as_percent_of_their_mean_size": 13.3}, "HSE06 against r²SCAN+rVV10": {"on_each_member's_sign": {"agree": 3, "disagree": 0}, "on_each_pair's_order": {"agree": 2, "disagree": 0, "too_close_to_tell": 1}, "mean_difference": 0.723, "mean_absolute_difference_as_percent_of_the_mean_size": 9.9, "mean_absolute_difference_in_changes_between_members_as_percent_of_their_mean_size": 20.0}}}, {"quantity": "the energy of the change from the bare film, against free HF and H2O at 0 K, in eV for each pair of charges", "methods_and_checks": ["Single points, in VASP unless another code is named, on r²SCAN+rVV10 structures that the learned potential PET-MAD searched, at 0 K with static nuclei. One-shot HSE06 is HSE06's energy and levels on r²SCAN+rVV10's orbitals, without self-consistency. It hasn't been checked against measurements. A search with twice the effort, from another seed, found a lower form, by over 0.02 J/m², in 3 of 34 films with an ending or moved ions that keep their phase. The largest gain was 0.09 J/m², or 8% of their mean surface energy. The records give the forms so found, but a film with no such start may have missed as much."], "members": [{"member": "HfO2", "note": "The bare film that its change counts from is only metastable, 0.27 J/m² over one that has left the phase, in r²SCAN+rVV10.", "r²SCAN+rVV10": -4.518, "r²SCAN": -4.396, "PBEsol": -4.094, "LDA": -4.243, "one-shot HSE06": -4.099, "HSE06": -4.083}, {"member": "ZrO2", "note": "The bare film that its change counts from is only metastable, 0.24 J/m² over one that has left the phase, in r²SCAN+rVV10.", "r²SCAN+rVV10": -4.296, "r²SCAN": -4.209, "PBEsol": -3.848, "LDA": -4.028, "one-shot HSE06": -3.957, "HSE06": -3.957}, {"member": "Hf0.5Zr0.5O2", "note": "The bare film that its change counts from is only metastable, 0.21 J/m² over one that has left the phase, in r²SCAN+rVV10.", "r²SCAN+rVV10": -4.286, "r²SCAN": -4.182, "PBEsol": -3.831, "LDA": -3.916, "one-shot HSE06": -3.841, "HSE06": -3.822}], "agreement": {"margin": 0.03, "all methods": {"on_each_member's_sign": {"agree": 3, "disagree": 0}, "on_each_pair's_order": {"agree": 2, "disagree": 0, "too_close_to_tell": 1}}, "r²SCAN against r²SCAN+rVV10": {"on_each_member's_sign": {"agree": 3, "disagree": 0}, "on_each_pair's_order": {"agree": 2, "disagree": 0, "too_close_to_tell": 1}, "mean_difference": 0.104, "mean_absolute_difference_as_percent_of_the_mean_size": 2.4, "mean_absolute_difference_in_changes_between_members_as_percent_of_their_mean_size": 15.1}, "PBEsol against r²SCAN+rVV10": {"on_each_member's_sign": {"agree": 3, "disagree": 0}, "on_each_pair's_order": {"agree": 2, "disagree": 0, "too_close_to_tell": 1}, "mean_difference": 0.442, "mean_absolute_difference_as_percent_of_the_mean_size": 10.1, "mean_absolute_difference_in_changes_between_members_as_percent_of_their_mean_size": 13.4}, "LDA against r²SCAN+rVV10": {"on_each_member's_sign": {"agree": 3, "disagree": 0}, "on_each_pair's_order": {"agree": 2, "disagree": 0, "too_close_to_tell": 1}, "mean_difference": 0.304, "mean_absolute_difference_as_percent_of_the_mean_size": 7.0, "mean_absolute_difference_in_changes_between_members_as_percent_of_their_mean_size": 44.0}, "one-shot HSE06 against r²SCAN+rVV10": {"on_each_member's_sign": {"agree": 3, "disagree": 0}, "on_each_pair's_order": {"agree": 2, "disagree": 0, "too_close_to_tell": 1}, "mean_difference": 0.401, "mean_absolute_difference_as_percent_of_the_mean_size": 9.2, "mean_absolute_difference_in_changes_between_members_as_percent_of_their_mean_size": 45.7}, "HSE06 against r²SCAN+rVV10": {"on_each_member's_sign": {"agree": 3, "disagree": 0}, "on_each_pair's_order": {"agree": 2, "disagree": 0, "too_close_to_tell": 1}, "mean_difference": 0.413, "mean_absolute_difference_as_percent_of_the_mean_size": 9.5, "mean_absolute_difference_in_changes_between_members_as_percent_of_their_mean_size": 53.9}}}, {"quantity": "the mean surface stress, in N/m", "methods_and_checks": ["Single points, in VASP unless another code is named, on r²SCAN+rVV10 structures that the learned potential PET-MAD searched, at 0 K with static nuclei. One-shot HSE06 is HSE06's energy and levels on r²SCAN+rVV10's orbitals, without self-consistency. It hasn't been checked against measurements. A search with twice the effort, from another seed, found a lower form, by over 0.02 J/m², in 3 of 34 films with an ending or moved ions that keep their phase. The largest gain was 0.09 J/m², or 8% of their mean surface energy. The records give the forms so found, but a film with no such start may have missed as much."], "members": [{"member": "HfO2", "note": "The bare film that its change counts from is only metastable, 0.27 J/m² over one that has left the phase, in r²SCAN+rVV10.", "r²SCAN+rVV10": 2.71}, {"member": "ZrO2", "note": "The bare film that its change counts from is only metastable, 0.24 J/m² over one that has left the phase, in r²SCAN+rVV10.", "r²SCAN+rVV10": 2.56}, {"member": "Hf0.5Zr0.5O2", "note": "The bare film that its change counts from is only metastable, 0.21 J/m² over one that has left the phase, in r²SCAN+rVV10.", "r²SCAN+rVV10": 2.79}]}, {"quantity": "the vacuum's level beside the polarisation's negative face, over that beside its positive one, in eV", "methods_and_checks": ["Single points, in VASP unless another code is named, on r²SCAN+rVV10 structures that the learned potential PET-MAD searched, at 0 K with static nuclei. One-shot HSE06 is HSE06's energy and levels on r²SCAN+rVV10's orbitals, without self-consistency. It hasn't been checked against measurements. A search with twice the effort, from another seed, found a lower form, by over 0.02 J/m², in 3 of 34 films with an ending or moved ions that keep their phase. The largest gain was 0.09 J/m², or 8% of their mean surface energy. The records give the forms so found, but a film with no such start may have missed as much."], "members": [{"member": "HfO2", "note": "The bare film that its change counts from is only metastable, 0.27 J/m² over one that has left the phase, in r²SCAN+rVV10.", "r²SCAN+rVV10": 0.61, "r²SCAN": 0.61, "PBEsol": 0.58, "LDA": 0.58}, {"member": "ZrO2", "note": "The bare film that its change counts from is only metastable, 0.24 J/m² over one that has left the phase, in r²SCAN+rVV10.", "r²SCAN+rVV10": 0.67, "r²SCAN": 0.67, "PBEsol": 0.64, "LDA": 0.65}, {"member": "Hf0.5Zr0.5O2", "note": "The bare film that its change counts from is only metastable, 0.21 J/m² over one that has left the phase, in r²SCAN+rVV10.", "r²SCAN+rVV10": 0.51, "r²SCAN": 0.51, "PBEsol": 0.5, "LDA": 0.49}], "agreement": {"margin": 0.05, "all methods": {"on_each_member's_sign": {"agree": 3, "disagree": 0}, "on_each_pair's_order": {"agree": 3, "disagree": 0}}, "r²SCAN against r²SCAN+rVV10": {"on_each_member's_sign": {"agree": 3, "disagree": 0}, "on_each_pair's_order": {"agree": 3, "disagree": 0}, "mean_difference": 0.0, "mean_absolute_difference_as_percent_of_the_mean_size": 0.0, "mean_absolute_difference_in_changes_between_members_as_percent_of_their_mean_size": 0.0}, "PBEsol against r²SCAN+rVV10": {"on_each_member's_sign": {"agree": 3, "disagree": 0}, "on_each_pair's_order": {"agree": 3, "disagree": 0}, "mean_difference": -0.0233, "mean_absolute_difference_as_percent_of_the_mean_size": 3.9, "mean_absolute_difference_in_changes_between_members_as_percent_of_their_mean_size": 12.5}, "LDA against r²SCAN+rVV10": {"on_each_member's_sign": {"agree": 3, "disagree": 0}, "on_each_pair's_order": {"agree": 3, "disagree": 0}, "mean_difference": -0.0233, "mean_absolute_difference_as_percent_of_the_mean_size": 3.9, "mean_absolute_difference_in_changes_between_members_as_percent_of_their_mean_size": 6.3}}}, {"quantity": "the polar shift in the film's middle, as a percentage of the crystal's", "methods_and_checks": ["Single points, in VASP unless another code is named, on r²SCAN+rVV10 structures that the learned potential PET-MAD searched, at 0 K with static nuclei. One-shot HSE06 is HSE06's energy and levels on r²SCAN+rVV10's orbitals, without self-consistency. It hasn't been checked against measurements. A search with twice the effort, from another seed, found a lower form, by over 0.02 J/m², in 3 of 34 films with an ending or moved ions that keep their phase. The largest gain was 0.09 J/m², or 8% of their mean surface energy. The records give the forms so found, but a film with no such start may have missed as much."], "members": [{"member": "HfO2", "note": "The bare film that its change counts from is only metastable, 0.27 J/m² over one that has left the phase, in r²SCAN+rVV10.", "r²SCAN+rVV10": 110.0}, {"member": "ZrO2", "note": "The bare film that its change counts from is only metastable, 0.24 J/m² over one that has left the phase, in r²SCAN+rVV10.", "r²SCAN+rVV10": 111.0}, {"member": "Hf0.5Zr0.5O2", "note": "The bare film that its change counts from is only metastable, 0.21 J/m² over one that has left the phase, in r²SCAN+rVV10.", "r²SCAN+rVV10": 112.0}]}]}